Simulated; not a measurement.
{"formula": "Mg2FeO3", "space_group": "P-1", "property": "Bader charges", "method": {"name": "r²SCAN+U (U = 2.5 eV on Fe), with Bader's analysis of the density", "program": "our DFT code", "known_error": "In our tests on over 100 crystals, our DFT code's and VASP's mean charges of an element differed by 0.01 e in the median, and by about 0.3 e at most, in perchlorates, where our DFT code's match a calculation with all the electrons."}, "notes": ["A Bader charge is not an oxidation state: in a salt it's usually smaller, and in an alloy it also counts how the atoms share the space.", "Our own script averages the atoms' charges, and gives any maximum of the density on a bond between two like atoms of a non-metal or metalloid to those atoms.", "The remaining notes are on the crystal's structure and ground state.", "The crystal's structure is within 0.1 Å of space group C2/m.", "In our tests on oxides, the gap in r²SCAN with a U missed measured ones by 0.5 eV on average, and was about as often too wide as too narrow.", "r²SCAN+U can choose the wrong magnetic order, or give one to a crystal that really has none.", "With a U, an order of the d orbitals can distort a crystal far more than it really does."], "caution": "The crystal's structure or ground state is in some doubt; see the notes after the results.", "values": {"mean_charges_e": {"Mg": 1.75, "Fe": 1.4, "O": -1.63}, "mean_basin_volumes_Å3": {"Mg": 4.5, "Fe": 9.1, "O": 13.2}}, "structure": {"cell": {"a": 2.999, "b": 4.249, "c": 5.18, "alpha": 113.65, "beta": 105.72, "gamma": 90.46}, "sites": [["Mg", "2i", 0.3363, 0.3319, 0.667], ["Fe", "1a", 0, 0, 0], ["O", "1c", 0, 0.5, 0], ["O", "2i", 0.3177, 0.8247, 0.6531]], "relaxed_in": "r²SCAN+U (U = 2.5 eV on Fe)", "starting_structure": "a calculated one from the Open Quantum Materials Database"}, "ground_state": {"method": "r²SCAN+U", "program": "our DFT code", "energy_above_hull_meV_per_atom": 16, "magnetic_order": "antiferromagnetic"}, "notes_on_the_results": {"notes": ["The remaining notes are on the crystal's structure and ground state.", "The crystal's relaxation began in space group Immm with 6 atoms in the primitive cell, and didn't keep that symmetry.", "The lowest calculated mixture of competing phases rests on the fitted energy of Fe, with which that metal's compounds are usually off by 0.1 eV for each of its atoms, and seldom by over 0.3. Alloys and other metal-rich compounds of Fe are left out in r²SCAN+U, and one of them might lower the mixture."]}, "run_times": {"this_property": ["Our DFT code, r²SCAN+U single point with Bader charges (12 atoms, 378 k-points, spin-polarised): 26 s on 16 vCPUs (AMD EPYC)."]}}